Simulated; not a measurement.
{"series": "XPS shifts: single H atoms in oxygen vacancies in amorphous Ga–Zn oxide (Ga:Zn = 1:5)", "what_changes": "the site", "about": "These values are gathered from the members' own records, and the series may have further members that aren't given here. A pair of members is compared in the methods that have both. The methods disagree on it if two put it in opposite orders, each by more than any stated margin, and it's otherwise too close to tell if one is within that margin. Signs are counted likewise. A percentage is null where the mean size is within the margin. Agreement between methods doesn't show that they're right.", "quantities": [{"quantity": "the change from the perfect film in the mean initial-state shift of the O within 4 Å of the defect at charge −1 (with two electrons trapped on metals), in eV", "methods_and_checks": ["Plane-wave PAW DFT in VASP 6.6.1, with the potentials In_d, Ga_d_GW, Zn, O and H, at 450 eV, in a periodic amorphous cell of about 72 metal atoms, made self-consistent at the one k-point (¼, ¼, ¼). Each run begins with a rough one in PBEsol, which in a charged cell gives a BRMIX warning, as it starts from neutral atoms. Every run is a single point at a structure that r²SCAN relaxed in our DFT code, in a cell that a learned potential had quenched. A defect's structure is a minimum from a search about one site. It needn't be the lowest there, nor its charge the stable one. The cell has one defect for about 100 O, and a uniform background cancels any charge. Its O are matched to the perfect film's by the least movement, which also names any vacant site, and a distance from the defect is from the nearest of that site and its H. r²SCAN and LAK are meta-GGAs, and HSE06 is a screened hybrid. A shift is a core electron's binding energy, as XPS sees it, less its element's mean in the perfect cell. An initial-state shift has no hole, and is that of the depth of r²SCAN's 1s level, for the metals too. A shift with the hole comes from the cost in total energy of taking an electron from one atom's O 1s, In 3d, Ga 2p or Zn 2p shell and out of the cell, while the valence electrons relax, without spin, and the atoms and the other core electrons are held. That cost less the 1s level's depth is set against its mean over eight O, or two atoms of that metal, drawn at random from the perfect cell, and the difference is added to the initial-state shift. A defect's cell is aligned with the perfect one on the levels of the half of the atoms that lie furthest from the defect. The atoms described are any hydroxyl's O, the nearest metal to any H on metal and, where electrons are trapped, the nearby metal or pair of metals whose spheres gain most s electrons in r²SCAN. Beside an H, those must also match the metals that hold the electrons in our DFT code. If that leaves no O or no metal, the most changed one is added, which is that within 4 Å whose 1s level the defect moves most, up or down. In, Ga and Zn count as bonded to O within 2.65, 2.35 and 2.5 Å, and to H within 2.45, 2.2 and 2.25, and H to O within 1.3. An initial-state shift can have the wrong sign beside a defect: in our first 450 or so defects, r²SCAN's hole added 0.4 to 1.0 eV at a hydroxyl, and took 0.3 to 1.0 eV from a metal with trapped electrons, 0.2 ± 0.1 from a hydride's metal and 0.1 ± 0.2 from an O beside a vacancy. Beside a charged defect that was alone, with no free carriers, the shifts would be roughly 0.2 eV higher for each positive charge and lower for each negative one, which can be 100% of them, and that isn't added. The few drawn atoms leave the zero of the shifts with a hole unsure by about 0.04 eV, or 8% of a shift of 0.5 eV. In five defects' cells, a cutoff of 600 eV or four k-points moved r²SCAN's shifts by at most 0.01 eV, or 2% of their mean size. Between gases, such shifts were within about 5% of those of PySCF with all electrons, though each metal had only two or three gases. No larger cell was tried, and no second code has repeated a film. Against hydroxyls' measured O 1s shifts in eight crystalline hydroxides and oxyhydroxides, r²SCAN's were 14% (0.16 eV) off on average, mostly too small, which passes our bar of 25%. LAK's and HSE06's were 12% off. In amorphous InGaZnO₄, ZnGa₂O₄ and ZnAl₂O₄, seven separations of O 1s from a metal's line, less the same in that metal's own oxide, were 92% (0.23 eV) off in r²SCAN, which misses that bar, though the sources themselves scatter by 0.1 to 0.3 eV. The shifts of metal–metal bonds in GaSe and InSe had the right sign and were 33% too small, but are too few for a test. No shift at a vacancy or a hydride was checked."], "members": [{"member": "cell 1, site 130", "note": "Its form is shallow in r²SCAN, and may ionise in a larger cell. Its form lies over another that a wider search found at its site. Its form is of a sort that in HSE06 is almost never as stable as charge +1, except in Ga-rich films with no In.", "r²SCAN": -0.14}, {"member": "cell 1, site 130, from a later search", "note": "Its form is shallow in r²SCAN, and may ionise in a larger cell. Its form lies over another that a wider search found at its site. Its form is of a sort that in HSE06 is almost never as stable as charge +1, except in Ga-rich films with no In."}, {"member": "cell 1, site 76", "note": "Its form is shallow in r²SCAN, and may ionise in a larger cell. Its form lies over another that a wider search found at its site. Its form is of a sort that in HSE06 is almost never as stable as charge +1, except in Ga-rich films with no In.", "r²SCAN": -0.14}, {"member": "cell 1, site 86", "note": "Its form lies over another that a wider search found at its site. Its form is of a sort that in HSE06 is almost never as stable as charge +1, except in Ga-rich films with no In.", "r²SCAN": -0.33}, {"member": "cell 1, site 86, from a later search", "note": "Its form is shallow in r²SCAN, and may ionise in a larger cell. Its form is of a sort that in HSE06 is almost never as stable as charge +1, except in Ga-rich films with no In."}, {"member": "cell 2, site 108", "note": "Its form lies over another that a wider search found at its site. Its form is of a sort that in HSE06 is almost never as stable as charge +1, except in Ga-rich films with no In.", "r²SCAN": 0.1}, {"note": "Its form is of a sort that in HSE06 is almost never as stable as charge +1, except in Ga-rich films with no In."}, {"member": "cell 2, site 142", "note": "Its form lies over another that a wider search found at its site. Its form is of a sort that in HSE06 is almost never as stable as charge +1, except in Ga-rich films with no In.", "r²SCAN": -0.09}, {"member": "cell 2, site 142, from a later search", "note": "Its form lies over another that a wider search found at its site. Its form is of a sort that in HSE06 is almost never as stable as charge +1, except in Ga-rich films with no In.", "r²SCAN": -0.13}, {"member": "cell 2, site 83", "note": "Its form lies over another that a wider search found at its site. Its form is of a sort that in HSE06 is almost never as stable as charge +1, except in Ga-rich films with no In.", "r²SCAN": -0.04}, {"member": "cell 3, site 119", "note": "Its form is shallow in r²SCAN, and may ionise in a larger cell. Its form is of a sort that in HSE06 is almost never as stable as charge +1, except in Ga-rich films with no In.", "r²SCAN": -0.09}, {"member": "cell 3, site 84", "note": "Its form is of a sort that in HSE06 is almost never as stable as charge +1, except in Ga-rich films with no In.", "r²SCAN": -0.04}, {"member": "cell 3, site 90", "note": "Its form is shallow in r²SCAN, and may ionise in a larger cell. Its form lies over another that a wider search found at its site. Its form is of a sort that in HSE06 is almost never as stable as charge +1, except in Ga-rich films with no In. Its form relaxes to another structure in HSE06.", "r²SCAN": -0.1}, {"member": "cell 4, site 130", "note": "Its form is of a sort that in HSE06 is almost never as stable as charge +1, except in Ga-rich films with no In.", "r²SCAN": -0.14}, {"member": "cell 4, site 141", "note": "Its form is of a sort that in HSE06 is almost never as stable as charge +1, except in Ga-rich films with no In.", "r²SCAN": -0.07}, {"member": "cell 4, site 96", "note": "Its form lies over another that a wider search found at its site. Its form is of a sort that in HSE06 is almost never as stable as charge +1, except in Ga-rich films with no In.", "r²SCAN": -0.1}, {"member": "cell 5, site 116", "note": "Its form is shallow in r²SCAN, and may ionise in a larger cell. Its form lies over another that a wider search found at its site. Its form is of a sort that in HSE06 is almost never as stable as charge +1, except in Ga-rich films with no In."}, {"member": "cell 5, site 117", "note": "Its form is shallow in r²SCAN, and may ionise in a larger cell. Its form is of a sort that in HSE06 is almost never as stable as charge +1, except in Ga-rich films with no In.", "r²SCAN": -0.17}, {"member": "cell 5, site 81", "note": "Its form is of a sort that in HSE06 is almost never as stable as charge +1, except in Ga-rich films with no In.", "r²SCAN": -0.17}, {"member": "cell 6, site 100", "note": "Its form is of a sort that in HSE06 is almost never as stable as charge +1, except in Ga-rich films with no In.", "r²SCAN": 0.02}, {"member": "cell 6, site 113", "note": "Its form is shallow in r²SCAN, and may ionise in a larger cell. Its form is of a sort that in HSE06 is almost never as stable as charge +1, except in Ga-rich films with no In."}, {"member": "cell 6, site 91", "note": "Its form is shallow in r²SCAN, and may ionise in a larger cell. Its form lies over another that a wider search found at its site. Its form is of a sort that in HSE06 is almost never as stable as charge +1, except in Ga-rich films with no In.", "r²SCAN": -0.01}, {"member": "cell 7, site 113", "note": "Its form is shallow in r²SCAN, and may ionise in a larger cell. Its form is of a sort that in HSE06 is almost never as stable as charge +1, except in Ga-rich films with no In.", "r²SCAN": -0.05}, {"member": "cell 7, site 131", "note": "Its form is of a sort that in HSE06 is almost never as stable as charge +1, except in Ga-rich films with no In.", "r²SCAN": -0.09}, {"member": "cell 7, site 147", "note": "Its form is shallow in r²SCAN, and may ionise in a larger cell. Its form is of a sort that in HSE06 is almost never as stable as charge +1, except in Ga-rich films with no In."}]}, {"quantity": "the change from the perfect film in the number of the cell's O with an initial-state shift of over +0.8 eV at charge −1 (with two electrons trapped on metals)", "methods_and_checks": ["Plane-wave PAW DFT in VASP 6.6.1, with the potentials In_d, Ga_d_GW, Zn, O and H, at 450 eV, in a periodic amorphous cell of about 72 metal atoms, made self-consistent at the one k-point (¼, ¼, ¼). Each run begins with a rough one in PBEsol, which in a charged cell gives a BRMIX warning, as it starts from neutral atoms. Every run is a single point at a structure that r²SCAN relaxed in our DFT code, in a cell that a learned potential had quenched. A defect's structure is a minimum from a search about one site. It needn't be the lowest there, nor its charge the stable one. The cell has one defect for about 100 O, and a uniform background cancels any charge. Its O are matched to the perfect film's by the least movement, which also names any vacant site, and a distance from the defect is from the nearest of that site and its H. r²SCAN and LAK are meta-GGAs, and HSE06 is a screened hybrid. A shift is a core electron's binding energy, as XPS sees it, less its element's mean in the perfect cell. An initial-state shift has no hole, and is that of the depth of r²SCAN's 1s level, for the metals too. A shift with the hole comes from the cost in total energy of taking an electron from one atom's O 1s, In 3d, Ga 2p or Zn 2p shell and out of the cell, while the valence electrons relax, without spin, and the atoms and the other core electrons are held. That cost less the 1s level's depth is set against its mean over eight O, or two atoms of that metal, drawn at random from the perfect cell, and the difference is added to the initial-state shift. A defect's cell is aligned with the perfect one on the levels of the half of the atoms that lie furthest from the defect. The atoms described are any hydroxyl's O, the nearest metal to any H on metal and, where electrons are trapped, the nearby metal or pair of metals whose spheres gain most s electrons in r²SCAN. Beside an H, those must also match the metals that hold the electrons in our DFT code. If that leaves no O or no metal, the most changed one is added, which is that within 4 Å whose 1s level the defect moves most, up or down. In, Ga and Zn count as bonded to O within 2.65, 2.35 and 2.5 Å, and to H within 2.45, 2.2 and 2.25, and H to O within 1.3. An initial-state shift can have the wrong sign beside a defect: in our first 450 or so defects, r²SCAN's hole added 0.4 to 1.0 eV at a hydroxyl, and took 0.3 to 1.0 eV from a metal with trapped electrons, 0.2 ± 0.1 from a hydride's metal and 0.1 ± 0.2 from an O beside a vacancy. Beside a charged defect that was alone, with no free carriers, the shifts would be roughly 0.2 eV higher for each positive charge and lower for each negative one, which can be 100% of them, and that isn't added. The few drawn atoms leave the zero of the shifts with a hole unsure by about 0.04 eV, or 8% of a shift of 0.5 eV. In five defects' cells, a cutoff of 600 eV or four k-points moved r²SCAN's shifts by at most 0.01 eV, or 2% of their mean size. Between gases, such shifts were within about 5% of those of PySCF with all electrons, though each metal had only two or three gases. No larger cell was tried, and no second code has repeated a film. Against hydroxyls' measured O 1s shifts in eight crystalline hydroxides and oxyhydroxides, r²SCAN's were 14% (0.16 eV) off on average, mostly too small, which passes our bar of 25%. LAK's and HSE06's were 12% off. In amorphous InGaZnO₄, ZnGa₂O₄ and ZnAl₂O₄, seven separations of O 1s from a metal's line, less the same in that metal's own oxide, were 92% (0.23 eV) off in r²SCAN, which misses that bar, though the sources themselves scatter by 0.1 to 0.3 eV. The shifts of metal–metal bonds in GaSe and InSe had the right sign and were 33% too small, but are too few for a test. No shift at a vacancy or a hydride was checked."], "members": [{"member": "cell 1, site 130", "note": "Its form is shallow in r²SCAN, and may ionise in a larger cell. Its form lies over another that a wider search found at its site. Its form is of a sort that in HSE06 is almost never as stable as charge +1, except in Ga-rich films with no In.", "r²SCAN": 0.0}, {"member": "cell 1, site 130, from a later search", "note": "Its form is shallow in r²SCAN, and may ionise in a larger cell. Its form lies over another that a wider search found at its site. Its form is of a sort that in HSE06 is almost never as stable as charge +1, except in Ga-rich films with no In.", "r²SCAN": -1.0}, {"member": "cell 1, site 76", "note": "Its form is shallow in r²SCAN, and may ionise in a larger cell. Its form lies over another that a wider search found at its site. Its form is of a sort that in HSE06 is almost never as stable as charge +1, except in Ga-rich films with no In.", "r²SCAN": 1.0}, {"member": "cell 1, site 86", "note": "Its form lies over another that a wider search found at its site. Its form is of a sort that in HSE06 is almost never as stable as charge +1, except in Ga-rich films with no In.", "r²SCAN": 0.0}, {"member": "cell 1, site 86, from a later search", "note": "Its form is shallow in r²SCAN, and may ionise in a larger cell. Its form is of a sort that in HSE06 is almost never as stable as charge +1, except in Ga-rich films with no In.", "r²SCAN": 0.0}, {"member": "cell 2, site 108", "note": "Its form lies over another that a wider search found at its site. Its form is of a sort that in HSE06 is almost never as stable as charge +1, except in Ga-rich films with no In.", "r²SCAN": 0.0}, {"note": "Its form is of a sort that in HSE06 is almost never as stable as charge +1, except in Ga-rich films with no In.", "r²SCAN": -1.0}, {"member": "cell 2, site 142", "note": "Its form lies over another that a wider search found at its site. Its form is of a sort that in HSE06 is almost never as stable as charge +1, except in Ga-rich films with no In.", "r²SCAN": 0.0}, {"member": "cell 2, site 142, from a later search", "note": "Its form lies over another that a wider search found at its site. Its form is of a sort that in HSE06 is almost never as stable as charge +1, except in Ga-rich films with no In.", "r²SCAN": 0.0}, {"member": "cell 2, site 83", "note": "Its form lies over another that a wider search found at its site. Its form is of a sort that in HSE06 is almost never as stable as charge +1, except in Ga-rich films with no In.", "r²SCAN": 0.0}, {"member": "cell 3, site 119", "note": "Its form is shallow in r²SCAN, and may ionise in a larger cell. Its form is of a sort that in HSE06 is almost never as stable as charge +1, except in Ga-rich films with no In.", "r²SCAN": 1.0}, {"member": "cell 3, site 84", "note": "Its form is of a sort that in HSE06 is almost never as stable as charge +1, except in Ga-rich films with no In.", "r²SCAN": 0.0}, {"member": "cell 3, site 90", "note": "Its form is shallow in r²SCAN, and may ionise in a larger cell. Its form lies over another that a wider search found at its site. Its form is of a sort that in HSE06 is almost never as stable as charge +1, except in Ga-rich films with no In. Its form relaxes to another structure in HSE06.", "r²SCAN": 0.0}, {"member": "cell 4, site 130", "note": "Its form is of a sort that in HSE06 is almost never as stable as charge +1, except in Ga-rich films with no In.", "r²SCAN": -1.0}, {"member": "cell 4, site 141", "note": "Its form is of a sort that in HSE06 is almost never as stable as charge +1, except in Ga-rich films with no In.", "r²SCAN": -1.0}, {"member": "cell 4, site 96", "note": "Its form lies over another that a wider search found at its site. Its form is of a sort that in HSE06 is almost never as stable as charge +1, except in Ga-rich films with no In.", "r²SCAN": 0.0}, {"member": "cell 5, site 116", "note": "Its form is shallow in r²SCAN, and may ionise in a larger cell. Its form lies over another that a wider search found at its site. Its form is of a sort that in HSE06 is almost never as stable as charge +1, except in Ga-rich films with no In.", "r²SCAN": -2.0}, {"member": "cell 5, site 117", "note": "Its form is shallow in r²SCAN, and may ionise in a larger cell. Its form is of a sort that in HSE06 is almost never as stable as charge +1, except in Ga-rich films with no In.", "r²SCAN": -1.0}, {"member": "cell 5, site 81", "note": "Its form is of a sort that in HSE06 is almost never as stable as charge +1, except in Ga-rich films with no In.", "r²SCAN": -2.0}, {"member": "cell 6, site 100", "note": "Its form is of a sort that in HSE06 is almost never as stable as charge +1, except in Ga-rich films with no In.", "r²SCAN": -1.0}, {"member": "cell 6, site 113", "note": "Its form is shallow in r²SCAN, and may ionise in a larger cell. Its form is of a sort that in HSE06 is almost never as stable as charge +1, except in Ga-rich films with no In.", "r²SCAN": 0.0}, {"member": "cell 6, site 91", "note": "Its form is shallow in r²SCAN, and may ionise in a larger cell. Its form lies over another that a wider search found at its site. Its form is of a sort that in HSE06 is almost never as stable as charge +1, except in Ga-rich films with no In.", "r²SCAN": 2.0}, {"member": "cell 7, site 113", "note": "Its form is shallow in r²SCAN, and may ionise in a larger cell. Its form is of a sort that in HSE06 is almost never as stable as charge +1, except in Ga-rich films with no In.", "r²SCAN": 0.0}, {"member": "cell 7, site 131", "note": "Its form is of a sort that in HSE06 is almost never as stable as charge +1, except in Ga-rich films with no In.", "r²SCAN": 0.0}, {"member": "cell 7, site 147", "note": "Its form is shallow in r²SCAN, and may ionise in a larger cell. Its form is of a sort that in HSE06 is almost never as stable as charge +1, except in Ga-rich films with no In.", "r²SCAN": 0.0}]}, {"quantity": "the change from the perfect film in the mean initial-state shift of the O within 4 Å of the defect at charge +1, in eV", "methods_and_checks": ["Plane-wave PAW DFT in VASP 6.6.1, with the potentials In_d, Ga_d_GW, Zn, O and H, at 450 eV, in a periodic amorphous cell of about 72 metal atoms, made self-consistent at the one k-point (¼, ¼, ¼). Each run begins with a rough one in PBEsol, which in a charged cell gives a BRMIX warning, as it starts from neutral atoms. Every run is a single point at a structure that r²SCAN relaxed in our DFT code, in a cell that a learned potential had quenched. A defect's structure is a minimum from a search about one site. It needn't be the lowest there, nor its charge the stable one. The cell has one defect for about 100 O, and a uniform background cancels any charge. Its O are matched to the perfect film's by the least movement, which also names any vacant site, and a distance from the defect is from the nearest of that site and its H. r²SCAN and LAK are meta-GGAs, and HSE06 is a screened hybrid. A shift is a core electron's binding energy, as XPS sees it, less its element's mean in the perfect cell. An initial-state shift has no hole, and is that of the depth of r²SCAN's 1s level, for the metals too. A shift with the hole comes from the cost in total energy of taking an electron from one atom's O 1s, In 3d, Ga 2p or Zn 2p shell and out of the cell, while the valence electrons relax, without spin, and the atoms and the other core electrons are held. That cost less the 1s level's depth is set against its mean over eight O, or two atoms of that metal, drawn at random from the perfect cell, and the difference is added to the initial-state shift. A defect's cell is aligned with the perfect one on the levels of the half of the atoms that lie furthest from the defect. The atoms described are any hydroxyl's O, the nearest metal to any H on metal and, where electrons are trapped, the nearby metal or pair of metals whose spheres gain most s electrons in r²SCAN. Beside an H, those must also match the metals that hold the electrons in our DFT code. If that leaves no O or no metal, the most changed one is added, which is that within 4 Å whose 1s level the defect moves most, up or down. In, Ga and Zn count as bonded to O within 2.65, 2.35 and 2.5 Å, and to H within 2.45, 2.2 and 2.25, and H to O within 1.3. An initial-state shift can have the wrong sign beside a defect: in our first 450 or so defects, r²SCAN's hole added 0.4 to 1.0 eV at a hydroxyl, and took 0.3 to 1.0 eV from a metal with trapped electrons, 0.2 ± 0.1 from a hydride's metal and 0.1 ± 0.2 from an O beside a vacancy. Beside a charged defect that was alone, with no free carriers, the shifts would be roughly 0.2 eV higher for each positive charge and lower for each negative one, which can be 100% of them, and that isn't added. The few drawn atoms leave the zero of the shifts with a hole unsure by about 0.04 eV, or 8% of a shift of 0.5 eV. In five defects' cells, a cutoff of 600 eV or four k-points moved r²SCAN's shifts by at most 0.01 eV, or 2% of their mean size. Between gases, such shifts were within about 5% of those of PySCF with all electrons, though each metal had only two or three gases. No larger cell was tried, and no second code has repeated a film. Against hydroxyls' measured O 1s shifts in eight crystalline hydroxides and oxyhydroxides, r²SCAN's were 14% (0.16 eV) off on average, mostly too small, which passes our bar of 25%. LAK's and HSE06's were 12% off. In amorphous InGaZnO₄, ZnGa₂O₄ and ZnAl₂O₄, seven separations of O 1s from a metal's line, less the same in that metal's own oxide, were 92% (0.23 eV) off in r²SCAN, which misses that bar, though the sources themselves scatter by 0.1 to 0.3 eV. The shifts of metal–metal bonds in GaSe and InSe had the right sign and were 33% too small, but are too few for a test. No shift at a vacancy or a hydride was checked."], "members": [{"member": "cell 1, site 130", "r²SCAN": 0.14}, {"member": "cell 1, site 76", "note": "Its form lies over another that a wider search found at its site.", "r²SCAN": 0.04}, {"member": "cell 1, site 86", "note": "Its form leaves a lasting rearrangement of the film.", "r²SCAN": -0.1}, {"member": "cell 2, site 108", "note": "Its form leaves a lasting rearrangement of the film.", "r²SCAN": 0.13}, {"member": "cell 2, site 142", "r²SCAN": 0.17}, {"member": "cell 2, site 83", "note": "Its form leaves a lasting rearrangement of the film."}, {"member": "cell 3, site 119", "r²SCAN": 0.26}, {"member": "cell 3, site 84"}, {"member": "cell 3, site 90", "r²SCAN": -0.02}, {"member": "cell 4, site 130"}, {"member": "cell 4, site 141", "r²SCAN": 0.05}, {"member": "cell 4, site 96", "r²SCAN": 0.26}, {"member": "cell 5, site 116", "r²SCAN": 0.02}, {"member": "cell 5, site 117", "r²SCAN": 0.0}, {"member": "cell 5, site 81"}, {"member": "cell 6, site 100", "r²SCAN": 0.28}, {"member": "cell 6, site 113", "r²SCAN": -0.2}, {"member": "cell 6, site 91"}, {"member": "cell 7, site 113", "note": "Its form lies over another that a wider search found at its site."}, {"member": "cell 7, site 113, from a later search", "r²SCAN": 0.03}, {"member": "cell 7, site 131"}, {"member": "cell 7, site 147", "r²SCAN": -0.03}]}, {"quantity": "the change from the perfect film in the number of the cell's O with an initial-state shift of over +0.8 eV at charge +1", "methods_and_checks": ["Plane-wave PAW DFT in VASP 6.6.1, with the potentials In_d, Ga_d_GW, Zn, O and H, at 450 eV, in a periodic amorphous cell of about 72 metal atoms, made self-consistent at the one k-point (¼, ¼, ¼). Each run begins with a rough one in PBEsol, which in a charged cell gives a BRMIX warning, as it starts from neutral atoms. Every run is a single point at a structure that r²SCAN relaxed in our DFT code, in a cell that a learned potential had quenched. A defect's structure is a minimum from a search about one site. It needn't be the lowest there, nor its charge the stable one. The cell has one defect for about 100 O, and a uniform background cancels any charge. Its O are matched to the perfect film's by the least movement, which also names any vacant site, and a distance from the defect is from the nearest of that site and its H. r²SCAN and LAK are meta-GGAs, and HSE06 is a screened hybrid. A shift is a core electron's binding energy, as XPS sees it, less its element's mean in the perfect cell. An initial-state shift has no hole, and is that of the depth of r²SCAN's 1s level, for the metals too. A shift with the hole comes from the cost in total energy of taking an electron from one atom's O 1s, In 3d, Ga 2p or Zn 2p shell and out of the cell, while the valence electrons relax, without spin, and the atoms and the other core electrons are held. That cost less the 1s level's depth is set against its mean over eight O, or two atoms of that metal, drawn at random from the perfect cell, and the difference is added to the initial-state shift. A defect's cell is aligned with the perfect one on the levels of the half of the atoms that lie furthest from the defect. The atoms described are any hydroxyl's O, the nearest metal to any H on metal and, where electrons are trapped, the nearby metal or pair of metals whose spheres gain most s electrons in r²SCAN. Beside an H, those must also match the metals that hold the electrons in our DFT code. If that leaves no O or no metal, the most changed one is added, which is that within 4 Å whose 1s level the defect moves most, up or down. In, Ga and Zn count as bonded to O within 2.65, 2.35 and 2.5 Å, and to H within 2.45, 2.2 and 2.25, and H to O within 1.3. An initial-state shift can have the wrong sign beside a defect: in our first 450 or so defects, r²SCAN's hole added 0.4 to 1.0 eV at a hydroxyl, and took 0.3 to 1.0 eV from a metal with trapped electrons, 0.2 ± 0.1 from a hydride's metal and 0.1 ± 0.2 from an O beside a vacancy. Beside a charged defect that was alone, with no free carriers, the shifts would be roughly 0.2 eV higher for each positive charge and lower for each negative one, which can be 100% of them, and that isn't added. The few drawn atoms leave the zero of the shifts with a hole unsure by about 0.04 eV, or 8% of a shift of 0.5 eV. In five defects' cells, a cutoff of 600 eV or four k-points moved r²SCAN's shifts by at most 0.01 eV, or 2% of their mean size. Between gases, such shifts were within about 5% of those of PySCF with all electrons, though each metal had only two or three gases. No larger cell was tried, and no second code has repeated a film. Against hydroxyls' measured O 1s shifts in eight crystalline hydroxides and oxyhydroxides, r²SCAN's were 14% (0.16 eV) off on average, mostly too small, which passes our bar of 25%. LAK's and HSE06's were 12% off. In amorphous InGaZnO₄, ZnGa₂O₄ and ZnAl₂O₄, seven separations of O 1s from a metal's line, less the same in that metal's own oxide, were 92% (0.23 eV) off in r²SCAN, which misses that bar, though the sources themselves scatter by 0.1 to 0.3 eV. The shifts of metal–metal bonds in GaSe and InSe had the right sign and were 33% too small, but are too few for a test. No shift at a vacancy or a hydride was checked."], "members": [{"member": "cell 1, site 130", "r²SCAN": 0.0}, {"member": "cell 1, site 76", "note": "Its form lies over another that a wider search found at its site.", "r²SCAN": 2.0}, {"member": "cell 1, site 86", "note": "Its form leaves a lasting rearrangement of the film.", "r²SCAN": 0.0}, {"member": "cell 2, site 108", "note": "Its form leaves a lasting rearrangement of the film.", "r²SCAN": 1.0}, {"member": "cell 2, site 142", "r²SCAN": 1.0}, {"member": "cell 2, site 83", "note": "Its form leaves a lasting rearrangement of the film.", "r²SCAN": 1.0}, {"member": "cell 3, site 119", "r²SCAN": 1.0}, {"member": "cell 3, site 84", "r²SCAN": 1.0}, {"member": "cell 3, site 90", "r²SCAN": 1.0}, {"member": "cell 4, site 130", "r²SCAN": 0.0}, {"member": "cell 4, site 141", "r²SCAN": 0.0}, {"member": "cell 4, site 96", "r²SCAN": 1.0}, {"member": "cell 5, site 116", "r²SCAN": 1.0}, {"member": "cell 5, site 117", "r²SCAN": -1.0}, {"member": "cell 5, site 81", "r²SCAN": 0.0}, {"member": "cell 6, site 100", "r²SCAN": 0.0}, {"member": "cell 6, site 113", "r²SCAN": 1.0}, {"member": "cell 6, site 91", "r²SCAN": 1.0}, {"member": "cell 7, site 113", "note": "Its form lies over another that a wider search found at its site.", "r²SCAN": 1.0}, {"member": "cell 7, site 113, from a later search", "r²SCAN": 2.0}, {"member": "cell 7, site 131", "r²SCAN": 2.0}, {"member": "cell 7, site 147", "r²SCAN": 2.0}]}, {"quantity": "the Ga 2p shift of a metal with a share of the trapped electrons at charge −1 (with two electrons trapped on metals), with the hole, in eV", "methods_and_checks": ["Plane-wave PAW DFT in VASP 6.6.1, with the potentials In_d, Ga_d_GW, Zn, O and H, at 450 eV, in a periodic amorphous cell of about 72 metal atoms, made self-consistent at the one k-point (¼, ¼, ¼). Each run begins with a rough one in PBEsol, which in a charged cell gives a BRMIX warning, as it starts from neutral atoms. Every run is a single point at a structure that r²SCAN relaxed in our DFT code, in a cell that a learned potential had quenched. A defect's structure is a minimum from a search about one site. It needn't be the lowest there, nor its charge the stable one. The cell has one defect for about 100 O, and a uniform background cancels any charge. Its O are matched to the perfect film's by the least movement, which also names any vacant site, and a distance from the defect is from the nearest of that site and its H. r²SCAN and LAK are meta-GGAs, and HSE06 is a screened hybrid. A shift is a core electron's binding energy, as XPS sees it, less its element's mean in the perfect cell. An initial-state shift has no hole, and is that of the depth of r²SCAN's 1s level, for the metals too. A shift with the hole comes from the cost in total energy of taking an electron from one atom's O 1s, In 3d, Ga 2p or Zn 2p shell and out of the cell, while the valence electrons relax, without spin, and the atoms and the other core electrons are held. That cost less the 1s level's depth is set against its mean over eight O, or two atoms of that metal, drawn at random from the perfect cell, and the difference is added to the initial-state shift. A defect's cell is aligned with the perfect one on the levels of the half of the atoms that lie furthest from the defect. The atoms described are any hydroxyl's O, the nearest metal to any H on metal and, where electrons are trapped, the nearby metal or pair of metals whose spheres gain most s electrons in r²SCAN. Beside an H, those must also match the metals that hold the electrons in our DFT code. If that leaves no O or no metal, the most changed one is added, which is that within 4 Å whose 1s level the defect moves most, up or down. In, Ga and Zn count as bonded to O within 2.65, 2.35 and 2.5 Å, and to H within 2.45, 2.2 and 2.25, and H to O within 1.3. An initial-state shift can have the wrong sign beside a defect: in our first 450 or so defects, r²SCAN's hole added 0.4 to 1.0 eV at a hydroxyl, and took 0.3 to 1.0 eV from a metal with trapped electrons, 0.2 ± 0.1 from a hydride's metal and 0.1 ± 0.2 from an O beside a vacancy. Beside a charged defect that was alone, with no free carriers, the shifts would be roughly 0.2 eV higher for each positive charge and lower for each negative one, which can be 100% of them, and that isn't added. The few drawn atoms leave the zero of the shifts with a hole unsure by about 0.04 eV, or 8% of a shift of 0.5 eV. In five defects' cells, a cutoff of 600 eV or four k-points moved r²SCAN's shifts by at most 0.01 eV, or 2% of their mean size. Between gases, such shifts were within about 5% of those of PySCF with all electrons, though each metal had only two or three gases. No larger cell was tried, and no second code has repeated a film. Against hydroxyls' measured O 1s shifts in eight crystalline hydroxides and oxyhydroxides, r²SCAN's were 14% (0.16 eV) off on average, mostly too small, which passes our bar of 25%. LAK's and HSE06's were 12% off. In amorphous InGaZnO₄, ZnGa₂O₄ and ZnAl₂O₄, seven separations of O 1s from a metal's line, less the same in that metal's own oxide, were 92% (0.23 eV) off in r²SCAN, which misses that bar, though the sources themselves scatter by 0.1 to 0.3 eV. The shifts of metal–metal bonds in GaSe and InSe had the right sign and were 33% too small, but are too few for a test. No shift at a vacancy or a hydride was checked."], "members": [{"member": "cell 1, site 130, Ga 7 (4 O)", "note": "Its form is shallow in r²SCAN, and may ionise in a larger cell. Its form lies over another that a wider search found at its site. Its form is of a sort that in HSE06 is almost never as stable as charge +1, except in Ga-rich films with no In.", "r²SCAN": -0.85, "LAK": -0.84, "HSE06": -0.94}, {"member": "cell 1, site 86, Ga 0 (3 O)", "note": "Its form lies over another that a wider search found at its site. Its form is of a sort that in HSE06 is almost never as stable as charge +1, except in Ga-rich films with no In.", "r²SCAN": -0.43, "HSE06": -0.47}, {"member": "cell 1, site 86, from a later search, Ga 0 (3 O)", "note": "Its form is shallow in r²SCAN, and may ionise in a larger cell. Its form is of a sort that in HSE06 is almost never as stable as charge +1, except in Ga-rich films with no In.", "r²SCAN": -0.64, "LAK": -0.6, "HSE06": -0.69}, {"member": "cell 2, site 83, Ga 3 (3 O)", "note": "Its form lies over another that a wider search found at its site. Its form is of a sort that in HSE06 is almost never as stable as charge +1, except in Ga-rich films with no In.", "r²SCAN": -0.37, "LAK": -0.37, "HSE06": -0.43}, {"member": "cell 3, site 119, Ga 6 (3 O)", "note": "Its form is shallow in r²SCAN, and may ionise in a larger cell. Its form is of a sort that in HSE06 is almost never as stable as charge +1, except in Ga-rich films with no In.", "r²SCAN": -0.71, "LAK": -0.69, "HSE06": -0.81}, {"member": "cell 4, site 130, Ga 6 (3 O)", "note": "Its form is of a sort that in HSE06 is almost never as stable as charge +1, except in Ga-rich films with no In.", "r²SCAN": -0.14, "LAK": -0.13}, {"member": "cell 4, site 141, Ga 3 (3 O)", "note": "Its form is of a sort that in HSE06 is almost never as stable as charge +1, except in Ga-rich films with no In.", "r²SCAN": -0.29, "LAK": -0.27, "HSE06": -0.35}, {"member": "cell 4, site 96, Ga 5 (3 O)", "note": "Its form lies over another that a wider search found at its site. Its form is of a sort that in HSE06 is almost never as stable as charge +1, except in Ga-rich films with no In.", "r²SCAN": -0.36, "LAK": -0.38, "HSE06": -0.42}, {"member": "cell 4, site 96, Ga 9 (3 O)", "note": "Its form lies over another that a wider search found at its site. Its form is of a sort that in HSE06 is almost never as stable as charge +1, except in Ga-rich films with no In.", "r²SCAN": -0.54, "HSE06": -0.58}, {"member": "cell 5, site 116, Ga 8 (3 O)", "note": "Its form is shallow in r²SCAN, and may ionise in a larger cell. Its form lies over another that a wider search found at its site. Its form is of a sort that in HSE06 is almost never as stable as charge +1, except in Ga-rich films with no In.", "r²SCAN": -0.86, "LAK": -0.89, "HSE06": -0.96}, {"member": "cell 5, site 81, Ga 3 (3 O)", "note": "Its form is of a sort that in HSE06 is almost never as stable as charge +1, except in Ga-rich films with no In.", "r²SCAN": -0.35, "LAK": -0.33, "HSE06": -0.4}, {"member": "cell 6, site 100, Ga 3 (3 O)", "note": "Its form is of a sort that in HSE06 is almost never as stable as charge +1, except in Ga-rich films with no In.", "r²SCAN": -0.77, "LAK": -0.77, "HSE06": -0.82}, {"member": "cell 6, site 113, Ga 0 (3 O)", "note": "Its form is shallow in r²SCAN, and may ionise in a larger cell. Its form is of a sort that in HSE06 is almost never as stable as charge +1, except in Ga-rich films with no In.", "r²SCAN": -0.8, "LAK": -0.81, "HSE06": -0.88}, {"note": "Its form is of a sort that in HSE06 is almost never as stable as charge +1, except in Ga-rich films with no In.", "r²SCAN": -0.36, "LAK": -0.37, "HSE06": -0.42}]}, {"quantity": "the O 1s shift of the most changed O within 4 Å at charge −1 (with two electrons trapped on metals), with the hole, in eV", "methods_and_checks": ["Plane-wave PAW DFT in VASP 6.6.1, with the potentials In_d, Ga_d_GW, Zn, O and H, at 450 eV, in a periodic amorphous cell of about 72 metal atoms, made self-consistent at the one k-point (¼, ¼, ¼). Each run begins with a rough one in PBEsol, which in a charged cell gives a BRMIX warning, as it starts from neutral atoms. Every run is a single point at a structure that r²SCAN relaxed in our DFT code, in a cell that a learned potential had quenched. A defect's structure is a minimum from a search about one site. It needn't be the lowest there, nor its charge the stable one. The cell has one defect for about 100 O, and a uniform background cancels any charge. Its O are matched to the perfect film's by the least movement, which also names any vacant site, and a distance from the defect is from the nearest of that site and its H. r²SCAN and LAK are meta-GGAs, and HSE06 is a screened hybrid. A shift is a core electron's binding energy, as XPS sees it, less its element's mean in the perfect cell. An initial-state shift has no hole, and is that of the depth of r²SCAN's 1s level, for the metals too. A shift with the hole comes from the cost in total energy of taking an electron from one atom's O 1s, In 3d, Ga 2p or Zn 2p shell and out of the cell, while the valence electrons relax, without spin, and the atoms and the other core electrons are held. That cost less the 1s level's depth is set against its mean over eight O, or two atoms of that metal, drawn at random from the perfect cell, and the difference is added to the initial-state shift. A defect's cell is aligned with the perfect one on the levels of the half of the atoms that lie furthest from the defect. The atoms described are any hydroxyl's O, the nearest metal to any H on metal and, where electrons are trapped, the nearby metal or pair of metals whose spheres gain most s electrons in r²SCAN. Beside an H, those must also match the metals that hold the electrons in our DFT code. If that leaves no O or no metal, the most changed one is added, which is that within 4 Å whose 1s level the defect moves most, up or down. In, Ga and Zn count as bonded to O within 2.65, 2.35 and 2.5 Å, and to H within 2.45, 2.2 and 2.25, and H to O within 1.3. An initial-state shift can have the wrong sign beside a defect: in our first 450 or so defects, r²SCAN's hole added 0.4 to 1.0 eV at a hydroxyl, and took 0.3 to 1.0 eV from a metal with trapped electrons, 0.2 ± 0.1 from a hydride's metal and 0.1 ± 0.2 from an O beside a vacancy. Beside a charged defect that was alone, with no free carriers, the shifts would be roughly 0.2 eV higher for each positive charge and lower for each negative one, which can be 100% of them, and that isn't added. The few drawn atoms leave the zero of the shifts with a hole unsure by about 0.04 eV, or 8% of a shift of 0.5 eV. In five defects' cells, a cutoff of 600 eV or four k-points moved r²SCAN's shifts by at most 0.01 eV, or 2% of their mean size. Between gases, such shifts were within about 5% of those of PySCF with all electrons, though each metal had only two or three gases. No larger cell was tried, and no second code has repeated a film. Against hydroxyls' measured O 1s shifts in eight crystalline hydroxides and oxyhydroxides, r²SCAN's were 14% (0.16 eV) off on average, mostly too small, which passes our bar of 25%. LAK's and HSE06's were 12% off. In amorphous InGaZnO₄, ZnGa₂O₄ and ZnAl₂O₄, seven separations of O 1s from a metal's line, less the same in that metal's own oxide, were 92% (0.23 eV) off in r²SCAN, which misses that bar, though the sources themselves scatter by 0.1 to 0.3 eV. The shifts of metal–metal bonds in GaSe and InSe had the right sign and were 33% too small, but are too few for a test. No shift at a vacancy or a hydride was checked."], "members": [{"member": "cell 1, site 130, O 123 (GaZn3)", "note": "Its form is shallow in r²SCAN, and may ionise in a larger cell. Its form lies over another that a wider search found at its site. Its form is of a sort that in HSE06 is almost never as stable as charge +1, except in Ga-rich films with no In.", "r²SCAN": -1.14, "LAK": -1.2, "HSE06": -1.22}, {"member": "cell 1, site 130, from a later search, O 91 (Ga2Zn2)", "note": "Its form is shallow in r²SCAN, and may ionise in a larger cell. Its form lies over another that a wider search found at its site. Its form is of a sort that in HSE06 is almost never as stable as charge +1, except in Ga-rich films with no In.", "r²SCAN": -0.06, "LAK": -0.07, "HSE06": -0.06}, {"member": "cell 1, site 76, O 116 (Zn4)", "note": "Its form is shallow in r²SCAN, and may ionise in a larger cell. Its form lies over another that a wider search found at its site. Its form is of a sort that in HSE06 is almost never as stable as charge +1, except in Ga-rich films with no In.", "r²SCAN": -0.54, "LAK": -0.59, "HSE06": -0.65}, {"member": "cell 1, site 86, O 75 (Ga2Zn)", "note": "Its form lies over another that a wider search found at its site. Its form is of a sort that in HSE06 is almost never as stable as charge +1, except in Ga-rich films with no In.", "r²SCAN": -0.36, "LAK": -0.37, "HSE06": -0.39}, {"member": "cell 1, site 86, from a later search, O 97 (GaZn3)", "note": "Its form is shallow in r²SCAN, and may ionise in a larger cell. Its form is of a sort that in HSE06 is almost never as stable as charge +1, except in Ga-rich films with no In.", "r²SCAN": -0.33, "LAK": -0.37, "HSE06": -0.38}, {"note": "Its form lies over another that a wider search found at its site. Its form is of a sort that in HSE06 is almost never as stable as charge +1, except in Ga-rich films with no In.", "r²SCAN": -0.6, "LAK": -0.59, "HSE06": -0.64}, {"note": "Its form is of a sort that in HSE06 is almost never as stable as charge +1, except in Ga-rich films with no In."}, {"member": "cell 2, site 142, O 78 (Zn4)", "note": "Its form lies over another that a wider search found at its site. Its form is of a sort that in HSE06 is almost never as stable as charge +1, except in Ga-rich films with no In.", "r²SCAN": -0.29, "LAK": -0.34, "HSE06": -0.33}, {"member": "cell 2, site 142, from a later search, O 78 (Zn4)", "note": "Its form lies over another that a wider search found at its site. Its form is of a sort that in HSE06 is almost never as stable as charge +1, except in Ga-rich films with no In.", "r²SCAN": -0.38, "LAK": -0.43}, {"member": "cell 2, site 83, O 90 (GaZn3)", "note": "Its form lies over another that a wider search found at its site. Its form is of a sort that in HSE06 is almost never as stable as charge +1, except in Ga-rich films with no In.", "r²SCAN": 0.03, "LAK": 0.0, "HSE06": 0.0}, {"member": "cell 3, site 119, O 135 (GaZn3)", "note": "Its form is shallow in r²SCAN, and may ionise in a larger cell. Its form is of a sort that in HSE06 is almost never as stable as charge +1, except in Ga-rich films with no In.", "r²SCAN": -0.42, "LAK": -0.43, "HSE06": -0.48}, {"member": "cell 3, site 84, O 114 (Ga2)", "note": "Its form is of a sort that in HSE06 is almost never as stable as charge +1, except in Ga-rich films with no In.", "r²SCAN": -0.25, "HSE06": -0.25}, {"member": "cell 3, site 90, O 76 (GaZn3)", "note": "Its form is shallow in r²SCAN, and may ionise in a larger cell. Its form lies over another that a wider search found at its site. Its form is of a sort that in HSE06 is almost never as stable as charge +1, except in Ga-rich films with no In. Its form relaxes to another structure in HSE06."}, {"member": "cell 4, site 130, O 109 (GaZn2)", "note": "Its form is of a sort that in HSE06 is almost never as stable as charge +1, except in Ga-rich films with no In.", "r²SCAN": -1.16, "LAK": -1.17, "HSE06": -1.21}, {"member": "cell 4, site 141, O 89 (Ga2Zn2)", "note": "Its form is of a sort that in HSE06 is almost never as stable as charge +1, except in Ga-rich films with no In.", "r²SCAN": 0.4, "LAK": 0.4, "HSE06": 0.41}, {"member": "cell 4, site 96, O 72 (Zn4)", "note": "Its form lies over another that a wider search found at its site. Its form is of a sort that in HSE06 is almost never as stable as charge +1, except in Ga-rich films with no In.", "r²SCAN": -0.68, "LAK": -0.72, "HSE06": -0.75}, {"member": "cell 5, site 116, O 96 (Zn4)", "note": "Its form is shallow in r²SCAN, and may ionise in a larger cell. Its form lies over another that a wider search found at its site. Its form is of a sort that in HSE06 is almost never as stable as charge +1, except in Ga-rich films with no In.", "r²SCAN": -0.88, "LAK": -0.9, "HSE06": -0.93}, {"member": "cell 5, site 117, O 95 (Zn3)", "note": "Its form is shallow in r²SCAN, and may ionise in a larger cell. Its form is of a sort that in HSE06 is almost never as stable as charge +1, except in Ga-rich films with no In.", "r²SCAN": -0.73, "LAK": -0.73, "HSE06": -0.79}, {"member": "cell 5, site 81, O 100 (GaZn2)", "note": "Its form is of a sort that in HSE06 is almost never as stable as charge +1, except in Ga-rich films with no In.", "r²SCAN": -0.6, "LAK": -0.58, "HSE06": -0.62}, {"member": "cell 6, site 100, O 130 (GaZn3)", "note": "Its form is of a sort that in HSE06 is almost never as stable as charge +1, except in Ga-rich films with no In.", "LAK": 0.25, "HSE06": 0.25}, {"member": "cell 6, site 113, O 115 (GaZn3)", "note": "Its form is shallow in r²SCAN, and may ionise in a larger cell. Its form is of a sort that in HSE06 is almost never as stable as charge +1, except in Ga-rich films with no In.", "r²SCAN": -0.1, "HSE06": -0.14}, {"member": "cell 6, site 91, O 91 (GaZn3)", "note": "Its form is shallow in r²SCAN, and may ionise in a larger cell. Its form lies over another that a wider search found at its site. Its form is of a sort that in HSE06 is almost never as stable as charge +1, except in Ga-rich films with no In.", "r²SCAN": 0.93, "LAK": 0.93, "HSE06": 0.96}, {"member": "cell 7, site 113, O 105 (Zn4)", "note": "Its form is shallow in r²SCAN, and may ionise in a larger cell. Its form is of a sort that in HSE06 is almost never as stable as charge +1, except in Ga-rich films with no In.", "r²SCAN": -0.08, "LAK": -0.1, "HSE06": -0.14}, {"note": "Its form is of a sort that in HSE06 is almost never as stable as charge +1, except in Ga-rich films with no In.", "LAK": 0.27, "HSE06": 0.28}, {"member": "cell 7, site 147, O 101 (Zn4)", "note": "Its form is shallow in r²SCAN, and may ionise in a larger cell. Its form is of a sort that in HSE06 is almost never as stable as charge +1, except in Ga-rich films with no In.", "r²SCAN": -0.47, "LAK": -0.5, "HSE06": -0.53}]}, {"quantity": "the O 1s shift of the most changed O within 4 Å at charge +1, with the hole, in eV", "methods_and_checks": ["Plane-wave PAW DFT in VASP 6.6.1, with the potentials In_d, Ga_d_GW, Zn, O and H, at 450 eV, in a periodic amorphous cell of about 72 metal atoms, made self-consistent at the one k-point (¼, ¼, ¼). Each run begins with a rough one in PBEsol, which in a charged cell gives a BRMIX warning, as it starts from neutral atoms. Every run is a single point at a structure that r²SCAN relaxed in our DFT code, in a cell that a learned potential had quenched. A defect's structure is a minimum from a search about one site. It needn't be the lowest there, nor its charge the stable one. The cell has one defect for about 100 O, and a uniform background cancels any charge. Its O are matched to the perfect film's by the least movement, which also names any vacant site, and a distance from the defect is from the nearest of that site and its H. r²SCAN and LAK are meta-GGAs, and HSE06 is a screened hybrid. A shift is a core electron's binding energy, as XPS sees it, less its element's mean in the perfect cell. An initial-state shift has no hole, and is that of the depth of r²SCAN's 1s level, for the metals too. A shift with the hole comes from the cost in total energy of taking an electron from one atom's O 1s, In 3d, Ga 2p or Zn 2p shell and out of the cell, while the valence electrons relax, without spin, and the atoms and the other core electrons are held. That cost less the 1s level's depth is set against its mean over eight O, or two atoms of that metal, drawn at random from the perfect cell, and the difference is added to the initial-state shift. A defect's cell is aligned with the perfect one on the levels of the half of the atoms that lie furthest from the defect. The atoms described are any hydroxyl's O, the nearest metal to any H on metal and, where electrons are trapped, the nearby metal or pair of metals whose spheres gain most s electrons in r²SCAN. Beside an H, those must also match the metals that hold the electrons in our DFT code. If that leaves no O or no metal, the most changed one is added, which is that within 4 Å whose 1s level the defect moves most, up or down. In, Ga and Zn count as bonded to O within 2.65, 2.35 and 2.5 Å, and to H within 2.45, 2.2 and 2.25, and H to O within 1.3. An initial-state shift can have the wrong sign beside a defect: in our first 450 or so defects, r²SCAN's hole added 0.4 to 1.0 eV at a hydroxyl, and took 0.3 to 1.0 eV from a metal with trapped electrons, 0.2 ± 0.1 from a hydride's metal and 0.1 ± 0.2 from an O beside a vacancy. Beside a charged defect that was alone, with no free carriers, the shifts would be roughly 0.2 eV higher for each positive charge and lower for each negative one, which can be 100% of them, and that isn't added. The few drawn atoms leave the zero of the shifts with a hole unsure by about 0.04 eV, or 8% of a shift of 0.5 eV. In five defects' cells, a cutoff of 600 eV or four k-points moved r²SCAN's shifts by at most 0.01 eV, or 2% of their mean size. Between gases, such shifts were within about 5% of those of PySCF with all electrons, though each metal had only two or three gases. No larger cell was tried, and no second code has repeated a film. Against hydroxyls' measured O 1s shifts in eight crystalline hydroxides and oxyhydroxides, r²SCAN's were 14% (0.16 eV) off on average, mostly too small, which passes our bar of 25%. LAK's and HSE06's were 12% off. In amorphous InGaZnO₄, ZnGa₂O₄ and ZnAl₂O₄, seven separations of O 1s from a metal's line, less the same in that metal's own oxide, were 92% (0.23 eV) off in r²SCAN, which misses that bar, though the sources themselves scatter by 0.1 to 0.3 eV. The shifts of metal–metal bonds in GaSe and InSe had the right sign and were 33% too small, but are too few for a test. No shift at a vacancy or a hydride was checked."], "members": [{"member": "cell 1, site 130, O 87 (GaZn2)", "LAK": 0.13}, {"note": "Its form lies over another that a wider search found at its site.", "LAK": 0.4}, {"member": "cell 1, site 86, O 95 (GaZn2)", "note": "Its form leaves a lasting rearrangement of the film.", "r²SCAN": -0.51, "LAK": -0.51, "HSE06": -0.53}, {"note": "Its form leaves a lasting rearrangement of the film.", "r²SCAN": 0.67, "LAK": 0.71, "HSE06": 0.68}, {"member": "cell 2, site 142, O 143 (GaZn3)", "r²SCAN": 0.83, "LAK": 0.83, "HSE06": 0.86}, {"member": "cell 2, site 83, O 99 (Zn3)", "note": "Its form leaves a lasting rearrangement of the film.", "r²SCAN": -0.43, "LAK": -0.42, "HSE06": -0.48}, {"member": "cell 3, site 119, O 94 (Zn3)", "HSE06": -0.28}, {"member": "cell 3, site 84, O 91 (GaZn3)", "r²SCAN": 0.39, "LAK": 0.38, "HSE06": 0.42}, {"member": "cell 3, site 90, O 141 (GaZn2)", "r²SCAN": -0.03, "LAK": -0.01, "HSE06": -0.04}, {"member": "cell 4, site 130, O 106 (GaZn3)", "r²SCAN": 0.84, "LAK": 0.86, "HSE06": 0.91}, {"member": "cell 4, site 141, O 140 (GaZn3)", "r²SCAN": -0.01, "LAK": 0.02, "HSE06": 0.0}, {"member": "cell 4, site 96, O 96 (Zn4)", "r²SCAN": 0.26, "LAK": 0.26, "HSE06": 0.28}, {"member": "cell 5, site 116, O 78 (GaZn2)", "r²SCAN": -0.36, "LAK": -0.33, "HSE06": -0.39}, {"member": "cell 5, site 117, O 95 (Zn3)", "r²SCAN": -0.63, "LAK": -0.63, "HSE06": -0.69}, {"member": "cell 5, site 81, O 99 (Zn3)", "r²SCAN": -0.62, "LAK": -0.59, "HSE06": -0.66}, {"member": "cell 6, site 100, O 139 (GaZn3)", "r²SCAN": 0.53, "LAK": 0.55}, {"member": "cell 6, site 113, O 115 (GaZn2)", "r²SCAN": -0.51, "LAK": -0.5, "HSE06": -0.55}, {"member": "cell 6, site 91, O 91 (GaZn3)", "r²SCAN": 0.93, "LAK": 0.94, "HSE06": 0.96}, {"member": "cell 7, site 113, O 86 (GaZn3)", "note": "Its form lies over another that a wider search found at its site.", "r²SCAN": 0.75, "LAK": 0.77, "HSE06": 0.82}, {"member": "cell 7, site 113, from a later search, O 105 (Zn4)"}, {"LAK": 0.62, "HSE06": 0.62}, {"member": "cell 7, site 147, O 85 (GaZn2)", "r²SCAN": -0.06, "LAK": -0.05, "HSE06": -0.06}]}, {"quantity": "the Zn 2p shift of the nearest metal to an H on metal at charge −1 (with two electrons trapped on metals), with the hole, in eV", "methods_and_checks": ["Plane-wave PAW DFT in VASP 6.6.1, with the potentials In_d, Ga_d_GW, Zn, O and H, at 450 eV, in a periodic amorphous cell of about 72 metal atoms, made self-consistent at the one k-point (¼, ¼, ¼). Each run begins with a rough one in PBEsol, which in a charged cell gives a BRMIX warning, as it starts from neutral atoms. Every run is a single point at a structure that r²SCAN relaxed in our DFT code, in a cell that a learned potential had quenched. A defect's structure is a minimum from a search about one site. It needn't be the lowest there, nor its charge the stable one. The cell has one defect for about 100 O, and a uniform background cancels any charge. Its O are matched to the perfect film's by the least movement, which also names any vacant site, and a distance from the defect is from the nearest of that site and its H. r²SCAN and LAK are meta-GGAs, and HSE06 is a screened hybrid. A shift is a core electron's binding energy, as XPS sees it, less its element's mean in the perfect cell. An initial-state shift has no hole, and is that of the depth of r²SCAN's 1s level, for the metals too. A shift with the hole comes from the cost in total energy of taking an electron from one atom's O 1s, In 3d, Ga 2p or Zn 2p shell and out of the cell, while the valence electrons relax, without spin, and the atoms and the other core electrons are held. That cost less the 1s level's depth is set against its mean over eight O, or two atoms of that metal, drawn at random from the perfect cell, and the difference is added to the initial-state shift. A defect's cell is aligned with the perfect one on the levels of the half of the atoms that lie furthest from the defect. The atoms described are any hydroxyl's O, the nearest metal to any H on metal and, where electrons are trapped, the nearby metal or pair of metals whose spheres gain most s electrons in r²SCAN. Beside an H, those must also match the metals that hold the electrons in our DFT code. If that leaves no O or no metal, the most changed one is added, which is that within 4 Å whose 1s level the defect moves most, up or down. In, Ga and Zn count as bonded to O within 2.65, 2.35 and 2.5 Å, and to H within 2.45, 2.2 and 2.25, and H to O within 1.3. An initial-state shift can have the wrong sign beside a defect: in our first 450 or so defects, r²SCAN's hole added 0.4 to 1.0 eV at a hydroxyl, and took 0.3 to 1.0 eV from a metal with trapped electrons, 0.2 ± 0.1 from a hydride's metal and 0.1 ± 0.2 from an O beside a vacancy. Beside a charged defect that was alone, with no free carriers, the shifts would be roughly 0.2 eV higher for each positive charge and lower for each negative one, which can be 100% of them, and that isn't added. The few drawn atoms leave the zero of the shifts with a hole unsure by about 0.04 eV, or 8% of a shift of 0.5 eV. In five defects' cells, a cutoff of 600 eV or four k-points moved r²SCAN's shifts by at most 0.01 eV, or 2% of their mean size. Between gases, such shifts were within about 5% of those of PySCF with all electrons, though each metal had only two or three gases. No larger cell was tried, and no second code has repeated a film. Against hydroxyls' measured O 1s shifts in eight crystalline hydroxides and oxyhydroxides, r²SCAN's were 14% (0.16 eV) off on average, mostly too small, which passes our bar of 25%. LAK's and HSE06's were 12% off. In amorphous InGaZnO₄, ZnGa₂O₄ and ZnAl₂O₄, seven separations of O 1s from a metal's line, less the same in that metal's own oxide, were 92% (0.23 eV) off in r²SCAN, which misses that bar, though the sources themselves scatter by 0.1 to 0.3 eV. The shifts of metal–metal bonds in GaSe and InSe had the right sign and were 33% too small, but are too few for a test. No shift at a vacancy or a hydride was checked."], "members": [{"member": "cell 1, site 130, Zn 31 (3 O and 1 H)", "note": "Its form is shallow in r²SCAN, and may ionise in a larger cell. Its form lies over another that a wider search found at its site. Its form is of a sort that in HSE06 is almost never as stable as charge +1, except in Ga-rich films with no In.", "r²SCAN": -0.04, "LAK": -0.08, "HSE06": -0.1}, {"member": "cell 1, site 76, Zn 66 (3 O and 1 H)", "note": "Its form is shallow in r²SCAN, and may ionise in a larger cell. Its form lies over another that a wider search found at its site. Its form is of a sort that in HSE06 is almost never as stable as charge +1, except in Ga-rich films with no In.", "r²SCAN": -0.25, "LAK": -0.31, "HSE06": -0.4}, {"note": "Its form lies over another that a wider search found at its site. Its form is of a sort that in HSE06 is almost never as stable as charge +1, except in Ga-rich films with no In.", "LAK": 0.31, "HSE06": 0.29}, {"note": "Its form is of a sort that in HSE06 is almost never as stable as charge +1, except in Ga-rich films with no In."}, {"member": "cell 2, site 142, Zn 36 (3 O and 1 H)", "note": "Its form lies over another that a wider search found at its site. Its form is of a sort that in HSE06 is almost never as stable as charge +1, except in Ga-rich films with no In.", "r²SCAN": 0.46, "LAK": 0.46, "HSE06": 0.43}, {"member": "cell 2, site 142, from a later search, Zn 36 (3 O and 1 H)", "note": "Its form lies over another that a wider search found at its site. Its form is of a sort that in HSE06 is almost never as stable as charge +1, except in Ga-rich films with no In.", "r²SCAN": 0.35, "LAK": 0.34, "HSE06": 0.29}, {"member": "cell 2, site 83, Zn 32 (3 O and 1 H)", "note": "Its form lies over another that a wider search found at its site. Its form is of a sort that in HSE06 is almost never as stable as charge +1, except in Ga-rich films with no In.", "r²SCAN": -0.07, "LAK": -0.07, "HSE06": -0.14}, {"member": "cell 3, site 119, Zn 65 (3 O and 1 H)", "note": "Its form is shallow in r²SCAN, and may ionise in a larger cell. Its form is of a sort that in HSE06 is almost never as stable as charge +1, except in Ga-rich films with no In.", "r²SCAN": -0.41, "LAK": -0.43, "HSE06": -0.5}, {"member": "cell 3, site 90, Zn 45 (2 O and 1 H)", "note": "Its form is shallow in r²SCAN, and may ionise in a larger cell. Its form lies over another that a wider search found at its site. Its form is of a sort that in HSE06 is almost never as stable as charge +1, except in Ga-rich films with no In. Its form relaxes to another structure in HSE06.", "r²SCAN": -0.1, "HSE06": -0.2}, {"member": "cell 4, site 130, Zn 70 (2 O and 1 H)", "note": "Its form is of a sort that in HSE06 is almost never as stable as charge +1, except in Ga-rich films with no In.", "r²SCAN": 0.45, "LAK": 0.4}, {"member": "cell 4, site 141, Zn 60 (3 O and 1 H)", "note": "Its form is of a sort that in HSE06 is almost never as stable as charge +1, except in Ga-rich films with no In.", "LAK": 0.13}, {"member": "cell 4, site 96, Zn 54 (4 O and 1 H)", "note": "Its form lies over another that a wider search found at its site. Its form is of a sort that in HSE06 is almost never as stable as charge +1, except in Ga-rich films with no In.", "r²SCAN": 0.0, "LAK": 0.02, "HSE06": -0.05}, {"member": "cell 5, site 117, Zn 52 (3 O and 1 H)", "note": "Its form is shallow in r²SCAN, and may ionise in a larger cell. Its form is of a sort that in HSE06 is almost never as stable as charge +1, except in Ga-rich films with no In.", "r²SCAN": 0.3, "LAK": 0.3, "HSE06": 0.28}, {"member": "cell 5, site 81, Zn 59 (3 O and 1 H)", "note": "Its form is of a sort that in HSE06 is almost never as stable as charge +1, except in Ga-rich films with no In.", "r²SCAN": -0.25, "LAK": -0.3, "HSE06": -0.29}, {"member": "cell 6, site 113, Zn 58 (3 O and 1 H)", "note": "Its form is shallow in r²SCAN, and may ionise in a larger cell. Its form is of a sort that in HSE06 is almost never as stable as charge +1, except in Ga-rich films with no In.", "r²SCAN": 0.25}, {"member": "cell 6, site 91, Zn 44 (2 O and 1 H)", "note": "Its form is shallow in r²SCAN, and may ionise in a larger cell. Its form lies over another that a wider search found at its site. Its form is of a sort that in HSE06 is almost never as stable as charge +1, except in Ga-rich films with no In.", "r²SCAN": 0.41, "LAK": 0.37, "HSE06": 0.39}, {"member": "cell 7, site 113, Zn 27 (3 O and 1 H)", "note": "Its form is shallow in r²SCAN, and may ionise in a larger cell. Its form is of a sort that in HSE06 is almost never as stable as charge +1, except in Ga-rich films with no In."}, {"note": "Its form is of a sort that in HSE06 is almost never as stable as charge +1, except in Ga-rich films with no In.", "r²SCAN": 0.38, "LAK": 0.34, "HSE06": 0.38}, {"member": "cell 7, site 147, Zn 35 (3 O and 1 H)", "note": "Its form is shallow in r²SCAN, and may ionise in a larger cell. Its form is of a sort that in HSE06 is almost never as stable as charge +1, except in Ga-rich films with no In.", "LAK": -0.29, "HSE06": -0.27}]}, {"quantity": "the Zn 2p shift of a metal with a share of the trapped electrons at charge −1 (with two electrons trapped on metals), with the hole, in eV", "methods_and_checks": ["Plane-wave PAW DFT in VASP 6.6.1, with the potentials In_d, Ga_d_GW, Zn, O and H, at 450 eV, in a periodic amorphous cell of about 72 metal atoms, made self-consistent at the one k-point (¼, ¼, ¼). Each run begins with a rough one in PBEsol, which in a charged cell gives a BRMIX warning, as it starts from neutral atoms. Every run is a single point at a structure that r²SCAN relaxed in our DFT code, in a cell that a learned potential had quenched. A defect's structure is a minimum from a search about one site. It needn't be the lowest there, nor its charge the stable one. The cell has one defect for about 100 O, and a uniform background cancels any charge. Its O are matched to the perfect film's by the least movement, which also names any vacant site, and a distance from the defect is from the nearest of that site and its H. r²SCAN and LAK are meta-GGAs, and HSE06 is a screened hybrid. A shift is a core electron's binding energy, as XPS sees it, less its element's mean in the perfect cell. An initial-state shift has no hole, and is that of the depth of r²SCAN's 1s level, for the metals too. A shift with the hole comes from the cost in total energy of taking an electron from one atom's O 1s, In 3d, Ga 2p or Zn 2p shell and out of the cell, while the valence electrons relax, without spin, and the atoms and the other core electrons are held. That cost less the 1s level's depth is set against its mean over eight O, or two atoms of that metal, drawn at random from the perfect cell, and the difference is added to the initial-state shift. A defect's cell is aligned with the perfect one on the levels of the half of the atoms that lie furthest from the defect. The atoms described are any hydroxyl's O, the nearest metal to any H on metal and, where electrons are trapped, the nearby metal or pair of metals whose spheres gain most s electrons in r²SCAN. Beside an H, those must also match the metals that hold the electrons in our DFT code. If that leaves no O or no metal, the most changed one is added, which is that within 4 Å whose 1s level the defect moves most, up or down. In, Ga and Zn count as bonded to O within 2.65, 2.35 and 2.5 Å, and to H within 2.45, 2.2 and 2.25, and H to O within 1.3. An initial-state shift can have the wrong sign beside a defect: in our first 450 or so defects, r²SCAN's hole added 0.4 to 1.0 eV at a hydroxyl, and took 0.3 to 1.0 eV from a metal with trapped electrons, 0.2 ± 0.1 from a hydride's metal and 0.1 ± 0.2 from an O beside a vacancy. Beside a charged defect that was alone, with no free carriers, the shifts would be roughly 0.2 eV higher for each positive charge and lower for each negative one, which can be 100% of them, and that isn't added. The few drawn atoms leave the zero of the shifts with a hole unsure by about 0.04 eV, or 8% of a shift of 0.5 eV. In five defects' cells, a cutoff of 600 eV or four k-points moved r²SCAN's shifts by at most 0.01 eV, or 2% of their mean size. Between gases, such shifts were within about 5% of those of PySCF with all electrons, though each metal had only two or three gases. No larger cell was tried, and no second code has repeated a film. Against hydroxyls' measured O 1s shifts in eight crystalline hydroxides and oxyhydroxides, r²SCAN's were 14% (0.16 eV) off on average, mostly too small, which passes our bar of 25%. LAK's and HSE06's were 12% off. In amorphous InGaZnO₄, ZnGa₂O₄ and ZnAl₂O₄, seven separations of O 1s from a metal's line, less the same in that metal's own oxide, were 92% (0.23 eV) off in r²SCAN, which misses that bar, though the sources themselves scatter by 0.1 to 0.3 eV. The shifts of metal–metal bonds in GaSe and InSe had the right sign and were 33% too small, but are too few for a test. No shift at a vacancy or a hydride was checked."], "members": [{"member": "cell 1, site 130, Zn 41 (2 O and 1 H)", "note": "Its form is shallow in r²SCAN, and may ionise in a larger cell. Its form lies over another that a wider search found at its site. Its form is of a sort that in HSE06 is almost never as stable as charge +1, except in Ga-rich films with no In.", "HSE06": 0.09}, {"member": "cell 1, site 130, from a later search, Zn 31 (3 O)", "note": "Its form is shallow in r²SCAN, and may ionise in a larger cell. Its form lies over another that a wider search found at its site. Its form is of a sort that in HSE06 is almost never as stable as charge +1, except in Ga-rich films with no In.", "r²SCAN": -0.27, "LAK": -0.33, "HSE06": -0.37}, {"member": "cell 1, site 130, from a later search, Zn 41 (2 O and 1 H)", "note": "Its form is shallow in r²SCAN, and may ionise in a larger cell. Its form lies over another that a wider search found at its site. Its form is of a sort that in HSE06 is almost never as stable as charge +1, except in Ga-rich films with no In.", "LAK": 0.09, "HSE06": 0.1}, {"member": "cell 1, site 76, Zn 30 (2 O)", "note": "Its form is shallow in r²SCAN, and may ionise in a larger cell. Its form lies over another that a wider search found at its site. Its form is of a sort that in HSE06 is almost never as stable as charge +1, except in Ga-rich films with no In.", "r²SCAN": -0.49, "LAK": -0.55, "HSE06": -0.7}, {"member": "cell 1, site 76, Zn 45 (3 O and 1 H)", "note": "Its form is shallow in r²SCAN, and may ionise in a larger cell. Its form lies over another that a wider search found at its site. Its form is of a sort that in HSE06 is almost never as stable as charge +1, except in Ga-rich films with no In.", "r²SCAN": -0.14, "HSE06": -0.33}, {"member": "cell 1, site 86, Zn 64 (2 O)", "note": "Its form lies over another that a wider search found at its site. Its form is of a sort that in HSE06 is almost never as stable as charge +1, except in Ga-rich films with no In.", "LAK": 0.59, "HSE06": 0.54}, {"note": "Its form lies over another that a wider search found at its site. Its form is of a sort that in HSE06 is almost never as stable as charge +1, except in Ga-rich films with no In.", "r²SCAN": -0.49, "LAK": -0.53}, {"note": "Its form lies over another that a wider search found at its site. Its form is of a sort that in HSE06 is almost never as stable as charge +1, except in Ga-rich films with no In.", "r²SCAN": -0.1, "LAK": -0.1}, {"note": "Its form is of a sort that in HSE06 is almost never as stable as charge +1, except in Ga-rich films with no In."}, {"note": "Its form is of a sort that in HSE06 is almost never as stable as charge +1, except in Ga-rich films with no In."}, {"member": "cell 2, site 142, Zn 21 (3 O)", "note": "Its form lies over another that a wider search found at its site. Its form is of a sort that in HSE06 is almost never as stable as charge +1, except in Ga-rich films with no In.", "r²SCAN": 0.2, "LAK": 0.2}, {"member": "cell 2, site 142, Zn 29 (2 O and 1 H)", "note": "Its form lies over another that a wider search found at its site. Its form is of a sort that in HSE06 is almost never as stable as charge +1, except in Ga-rich films with no In.", "r²SCAN": 0.26}, {"member": "cell 2, site 142, from a later search, Zn 21 (3 O)", "note": "Its form lies over another that a wider search found at its site. Its form is of a sort that in HSE06 is almost never as stable as charge +1, except in Ga-rich films with no In."}, {"member": "cell 2, site 142, from a later search, Zn 29 (3 O)", "note": "Its form lies over another that a wider search found at its site. Its form is of a sort that in HSE06 is almost never as stable as charge +1, except in Ga-rich films with no In.", "r²SCAN": -0.05, "LAK": -0.08}, {"member": "cell 2, site 83, Zn 67 (3 O)", "note": "Its form lies over another that a wider search found at its site. Its form is of a sort that in HSE06 is almost never as stable as charge +1, except in Ga-rich films with no In.", "r²SCAN": 0.04, "LAK": 0.01, "HSE06": -0.07}, {"member": "cell 3, site 84, Zn 24 (1 O)", "note": "Its form is of a sort that in HSE06 is almost never as stable as charge +1, except in Ga-rich films with no In.", "r²SCAN": 0.27, "LAK": 0.29}, {"member": "cell 3, site 84, Zn 54 (3 O)", "note": "Its form is of a sort that in HSE06 is almost never as stable as charge +1, except in Ga-rich films with no In.", "r²SCAN": -0.02, "LAK": 0.01, "HSE06": -0.06}, {"member": "cell 3, site 90, Zn 38 (4 O)", "note": "Its form is shallow in r²SCAN, and may ionise in a larger cell. Its form lies over another that a wider search found at its site. Its form is of a sort that in HSE06 is almost never as stable as charge +1, except in Ga-rich films with no In. Its form relaxes to another structure in HSE06.", "r²SCAN": -0.17, "LAK": -0.13, "HSE06": -0.25}, {"member": "cell 4, site 141, Zn 67 (3 O)", "note": "Its form is of a sort that in HSE06 is almost never as stable as charge +1, except in Ga-rich films with no In.", "LAK": 0.2}, {"member": "cell 5, site 116, Zn 49 (3 O)", "note": "Its form is shallow in r²SCAN, and may ionise in a larger cell. Its form lies over another that a wider search found at its site. Its form is of a sort that in HSE06 is almost never as stable as charge +1, except in Ga-rich films with no In.", "r²SCAN": -0.51, "HSE06": -0.6}, {"member": "cell 5, site 117, Zn 19 (3 O)", "note": "Its form is shallow in r²SCAN, and may ionise in a larger cell. Its form is of a sort that in HSE06 is almost never as stable as charge +1, except in Ga-rich films with no In.", "r²SCAN": 0.2, "LAK": 0.2}, {"member": "cell 5, site 117, Zn 56 (2 O and 1 H)", "note": "Its form is shallow in r²SCAN, and may ionise in a larger cell. Its form is of a sort that in HSE06 is almost never as stable as charge +1, except in Ga-rich films with no In.", "r²SCAN": 0.04, "LAK": 0.01, "HSE06": 0.0}, {"member": "cell 5, site 81, Zn 30 (3 O)", "note": "Its form is of a sort that in HSE06 is almost never as stable as charge +1, except in Ga-rich films with no In.", "r²SCAN": -0.05, "LAK": -0.08, "HSE06": -0.09}, {"member": "cell 6, site 100, Zn 22 (2 O and 1 H)", "note": "Its form is of a sort that in HSE06 is almost never as stable as charge +1, except in Ga-rich films with no In.", "LAK": 0.2, "HSE06": 0.17}, {"member": "cell 6, site 113, Zn 52 (3 O)", "note": "Its form is shallow in r²SCAN, and may ionise in a larger cell. Its form is of a sort that in HSE06 is almost never as stable as charge +1, except in Ga-rich films with no In.", "r²SCAN": -0.38, "LAK": -0.42, "HSE06": -0.51}, {"member": "cell 6, site 91, Zn 41 (2 O and 1 H)", "note": "Its form is shallow in r²SCAN, and may ionise in a larger cell. Its form lies over another that a wider search found at its site. Its form is of a sort that in HSE06 is almost never as stable as charge +1, except in Ga-rich films with no In.", "r²SCAN": 0.29, "HSE06": 0.25}, {"member": "cell 7, site 113, Zn 39 (3 O)", "note": "Its form is shallow in r²SCAN, and may ionise in a larger cell. Its form is of a sort that in HSE06 is almost never as stable as charge +1, except in Ga-rich films with no In.", "r²SCAN": -0.53, "LAK": -0.63, "HSE06": -0.71}, {"member": "cell 7, site 113, Zn 70 (3 O)", "note": "Its form is shallow in r²SCAN, and may ionise in a larger cell. Its form is of a sort that in HSE06 is almost never as stable as charge +1, except in Ga-rich films with no In.", "LAK": -0.72, "HSE06": -0.79}, {"note": "Its form is of a sort that in HSE06 is almost never as stable as charge +1, except in Ga-rich films with no In.", "r²SCAN": 0.04, "LAK": -0.01, "HSE06": -0.02}, {"member": "cell 7, site 147, Zn 46 (3 O)", "note": "Its form is shallow in r²SCAN, and may ionise in a larger cell. Its form is of a sort that in HSE06 is almost never as stable as charge +1, except in Ga-rich films with no In.", "r²SCAN": -0.39, "HSE06": -0.5}, {"member": "cell 7, site 147, Zn 61 (3 O)", "note": "Its form is shallow in r²SCAN, and may ionise in a larger cell. Its form is of a sort that in HSE06 is almost never as stable as charge +1, except in Ga-rich films with no In.", "r²SCAN": -0.37, "LAK": -0.42, "HSE06": -0.47}]}, {"quantity": "the Zn 2p shift of the nearest metal to an H on metal at charge +1, with the hole, in eV", "methods_and_checks": ["Plane-wave PAW DFT in VASP 6.6.1, with the potentials In_d, Ga_d_GW, Zn, O and H, at 450 eV, in a periodic amorphous cell of about 72 metal atoms, made self-consistent at the one k-point (¼, ¼, ¼). Each run begins with a rough one in PBEsol, which in a charged cell gives a BRMIX warning, as it starts from neutral atoms. Every run is a single point at a structure that r²SCAN relaxed in our DFT code, in a cell that a learned potential had quenched. A defect's structure is a minimum from a search about one site. It needn't be the lowest there, nor its charge the stable one. The cell has one defect for about 100 O, and a uniform background cancels any charge. Its O are matched to the perfect film's by the least movement, which also names any vacant site, and a distance from the defect is from the nearest of that site and its H. r²SCAN and LAK are meta-GGAs, and HSE06 is a screened hybrid. A shift is a core electron's binding energy, as XPS sees it, less its element's mean in the perfect cell. An initial-state shift has no hole, and is that of the depth of r²SCAN's 1s level, for the metals too. A shift with the hole comes from the cost in total energy of taking an electron from one atom's O 1s, In 3d, Ga 2p or Zn 2p shell and out of the cell, while the valence electrons relax, without spin, and the atoms and the other core electrons are held. That cost less the 1s level's depth is set against its mean over eight O, or two atoms of that metal, drawn at random from the perfect cell, and the difference is added to the initial-state shift. A defect's cell is aligned with the perfect one on the levels of the half of the atoms that lie furthest from the defect. The atoms described are any hydroxyl's O, the nearest metal to any H on metal and, where electrons are trapped, the nearby metal or pair of metals whose spheres gain most s electrons in r²SCAN. Beside an H, those must also match the metals that hold the electrons in our DFT code. If that leaves no O or no metal, the most changed one is added, which is that within 4 Å whose 1s level the defect moves most, up or down. In, Ga and Zn count as bonded to O within 2.65, 2.35 and 2.5 Å, and to H within 2.45, 2.2 and 2.25, and H to O within 1.3. An initial-state shift can have the wrong sign beside a defect: in our first 450 or so defects, r²SCAN's hole added 0.4 to 1.0 eV at a hydroxyl, and took 0.3 to 1.0 eV from a metal with trapped electrons, 0.2 ± 0.1 from a hydride's metal and 0.1 ± 0.2 from an O beside a vacancy. Beside a charged defect that was alone, with no free carriers, the shifts would be roughly 0.2 eV higher for each positive charge and lower for each negative one, which can be 100% of them, and that isn't added. The few drawn atoms leave the zero of the shifts with a hole unsure by about 0.04 eV, or 8% of a shift of 0.5 eV. In five defects' cells, a cutoff of 600 eV or four k-points moved r²SCAN's shifts by at most 0.01 eV, or 2% of their mean size. Between gases, such shifts were within about 5% of those of PySCF with all electrons, though each metal had only two or three gases. No larger cell was tried, and no second code has repeated a film. Against hydroxyls' measured O 1s shifts in eight crystalline hydroxides and oxyhydroxides, r²SCAN's were 14% (0.16 eV) off on average, mostly too small, which passes our bar of 25%. LAK's and HSE06's were 12% off. In amorphous InGaZnO₄, ZnGa₂O₄ and ZnAl₂O₄, seven separations of O 1s from a metal's line, less the same in that metal's own oxide, were 92% (0.23 eV) off in r²SCAN, which misses that bar, though the sources themselves scatter by 0.1 to 0.3 eV. The shifts of metal–metal bonds in GaSe and InSe had the right sign and were 33% too small, but are too few for a test. No shift at a vacancy or a hydride was checked."], "members": [{"member": "cell 1, site 130, Zn 41 (3 O and 1 H)", "r²SCAN": 0.7, "LAK": 0.67, "HSE06": 0.71}, {"member": "cell 1, site 76, Zn 66 (3 O and 1 H)", "note": "Its form lies over another that a wider search found at its site.", "LAK": 0.1, "HSE06": 0.09}, {"note": "Its form leaves a lasting rearrangement of the film.", "r²SCAN": 0.05, "LAK": 0.02, "HSE06": 0.0}, {"member": "cell 2, site 142, Zn 29 (3 O and 1 H)", "r²SCAN": 0.51, "LAK": 0.51, "HSE06": 0.52}, {"member": "cell 3, site 90, Zn 45 (3 O and 1 H)", "r²SCAN": 0.35, "LAK": 0.35, "HSE06": 0.37}, {"member": "cell 4, site 141, Zn 67 (3 O and 1 H)", "r²SCAN": -0.06, "HSE06": -0.1}, {"member": "cell 5, site 116, Zn 49 (3 O and 1 H)", "HSE06": 0.26}, {"member": "cell 5, site 117, Zn 19 (3 O and 1 H)", "r²SCAN": 0.77, "LAK": 0.79, "HSE06": 0.81}, {"member": "cell 6, site 91, Zn 44 (3 O and 1 H)", "r²SCAN": 0.5, "LAK": 0.48, "HSE06": 0.48}, {"member": "cell 7, site 113, Zn 70 (3 O and 1 H)", "note": "Its form lies over another that a wider search found at its site.", "r²SCAN": 0.5, "LAK": 0.45, "HSE06": 0.52}, {"member": "cell 7, site 113, from a later search, Zn 27 (3 O and 1 H)", "HSE06": 0.17}, {"member": "cell 7, site 147, Zn 35 (3 O and 1 H)"}]}, {"quantity": "the Ga 2p shift of the nearest metal to an H on metal at charge +1, with the hole, in eV", "methods_and_checks": ["Plane-wave PAW DFT in VASP 6.6.1, with the potentials In_d, Ga_d_GW, Zn, O and H, at 450 eV, in a periodic amorphous cell of about 72 metal atoms, made self-consistent at the one k-point (¼, ¼, ¼). Each run begins with a rough one in PBEsol, which in a charged cell gives a BRMIX warning, as it starts from neutral atoms. Every run is a single point at a structure that r²SCAN relaxed in our DFT code, in a cell that a learned potential had quenched. A defect's structure is a minimum from a search about one site. It needn't be the lowest there, nor its charge the stable one. The cell has one defect for about 100 O, and a uniform background cancels any charge. Its O are matched to the perfect film's by the least movement, which also names any vacant site, and a distance from the defect is from the nearest of that site and its H. r²SCAN and LAK are meta-GGAs, and HSE06 is a screened hybrid. A shift is a core electron's binding energy, as XPS sees it, less its element's mean in the perfect cell. An initial-state shift has no hole, and is that of the depth of r²SCAN's 1s level, for the metals too. A shift with the hole comes from the cost in total energy of taking an electron from one atom's O 1s, In 3d, Ga 2p or Zn 2p shell and out of the cell, while the valence electrons relax, without spin, and the atoms and the other core electrons are held. That cost less the 1s level's depth is set against its mean over eight O, or two atoms of that metal, drawn at random from the perfect cell, and the difference is added to the initial-state shift. A defect's cell is aligned with the perfect one on the levels of the half of the atoms that lie furthest from the defect. The atoms described are any hydroxyl's O, the nearest metal to any H on metal and, where electrons are trapped, the nearby metal or pair of metals whose spheres gain most s electrons in r²SCAN. Beside an H, those must also match the metals that hold the electrons in our DFT code. If that leaves no O or no metal, the most changed one is added, which is that within 4 Å whose 1s level the defect moves most, up or down. In, Ga and Zn count as bonded to O within 2.65, 2.35 and 2.5 Å, and to H within 2.45, 2.2 and 2.25, and H to O within 1.3. An initial-state shift can have the wrong sign beside a defect: in our first 450 or so defects, r²SCAN's hole added 0.4 to 1.0 eV at a hydroxyl, and took 0.3 to 1.0 eV from a metal with trapped electrons, 0.2 ± 0.1 from a hydride's metal and 0.1 ± 0.2 from an O beside a vacancy. Beside a charged defect that was alone, with no free carriers, the shifts would be roughly 0.2 eV higher for each positive charge and lower for each negative one, which can be 100% of them, and that isn't added. The few drawn atoms leave the zero of the shifts with a hole unsure by about 0.04 eV, or 8% of a shift of 0.5 eV. In five defects' cells, a cutoff of 600 eV or four k-points moved r²SCAN's shifts by at most 0.01 eV, or 2% of their mean size. Between gases, such shifts were within about 5% of those of PySCF with all electrons, though each metal had only two or three gases. No larger cell was tried, and no second code has repeated a film. Against hydroxyls' measured O 1s shifts in eight crystalline hydroxides and oxyhydroxides, r²SCAN's were 14% (0.16 eV) off on average, mostly too small, which passes our bar of 25%. LAK's and HSE06's were 12% off. In amorphous InGaZnO₄, ZnGa₂O₄ and ZnAl₂O₄, seven separations of O 1s from a metal's line, less the same in that metal's own oxide, were 92% (0.23 eV) off in r²SCAN, which misses that bar, though the sources themselves scatter by 0.1 to 0.3 eV. The shifts of metal–metal bonds in GaSe and InSe had the right sign and were 33% too small, but are too few for a test. No shift at a vacancy or a hydride was checked."], "members": [{"member": "cell 1, site 86, Ga 8 (3 O and 1 H)", "note": "Its form leaves a lasting rearrangement of the film.", "HSE06": 0.17}, {"member": "cell 2, site 83, Ga 3 (3 O and 1 H)", "note": "Its form leaves a lasting rearrangement of the film.", "r²SCAN": 0.25, "LAK": 0.26, "HSE06": 0.26}, {"member": "cell 3, site 119, Ga 6 (3 O and 1 H)", "HSE06": 0.46}, {"member": "cell 3, site 84, Ga 4 (3 O and 1 H)", "r²SCAN": 0.46, "HSE06": 0.47}, {"member": "cell 4, site 130, Ga 6 (3 O and 1 H)", "LAK": 0.43, "HSE06": 0.45}, {"member": "cell 4, site 96, Ga 9 (3 O and 1 H)", "r²SCAN": 0.42, "LAK": 0.42, "HSE06": 0.47}, {"member": "cell 5, site 81, Ga 3 (3 O and 1 H)", "r²SCAN": 0.5, "LAK": 0.51, "HSE06": 0.51}, {"member": "cell 6, site 100, Ga 3 (3 O and 1 H)", "LAK": 0.17, "HSE06": 0.17}, {"member": "cell 6, site 113, Ga 0 (3 O and 1 H)", "r²SCAN": -0.51, "LAK": -0.52, "HSE06": -0.54}, {"r²SCAN": 0.68, "LAK": 0.66, "HSE06": 0.7}]}, {"quantity": "the Ga 2p shift of the nearest metal to an H on metal at charge −1 (with two electrons trapped on metals), with the hole, in eV", "methods_and_checks": ["Plane-wave PAW DFT in VASP 6.6.1, with the potentials In_d, Ga_d_GW, Zn, O and H, at 450 eV, in a periodic amorphous cell of about 72 metal atoms, made self-consistent at the one k-point (¼, ¼, ¼). Each run begins with a rough one in PBEsol, which in a charged cell gives a BRMIX warning, as it starts from neutral atoms. Every run is a single point at a structure that r²SCAN relaxed in our DFT code, in a cell that a learned potential had quenched. A defect's structure is a minimum from a search about one site. It needn't be the lowest there, nor its charge the stable one. The cell has one defect for about 100 O, and a uniform background cancels any charge. Its O are matched to the perfect film's by the least movement, which also names any vacant site, and a distance from the defect is from the nearest of that site and its H. r²SCAN and LAK are meta-GGAs, and HSE06 is a screened hybrid. A shift is a core electron's binding energy, as XPS sees it, less its element's mean in the perfect cell. An initial-state shift has no hole, and is that of the depth of r²SCAN's 1s level, for the metals too. A shift with the hole comes from the cost in total energy of taking an electron from one atom's O 1s, In 3d, Ga 2p or Zn 2p shell and out of the cell, while the valence electrons relax, without spin, and the atoms and the other core electrons are held. That cost less the 1s level's depth is set against its mean over eight O, or two atoms of that metal, drawn at random from the perfect cell, and the difference is added to the initial-state shift. A defect's cell is aligned with the perfect one on the levels of the half of the atoms that lie furthest from the defect. The atoms described are any hydroxyl's O, the nearest metal to any H on metal and, where electrons are trapped, the nearby metal or pair of metals whose spheres gain most s electrons in r²SCAN. Beside an H, those must also match the metals that hold the electrons in our DFT code. If that leaves no O or no metal, the most changed one is added, which is that within 4 Å whose 1s level the defect moves most, up or down. In, Ga and Zn count as bonded to O within 2.65, 2.35 and 2.5 Å, and to H within 2.45, 2.2 and 2.25, and H to O within 1.3. An initial-state shift can have the wrong sign beside a defect: in our first 450 or so defects, r²SCAN's hole added 0.4 to 1.0 eV at a hydroxyl, and took 0.3 to 1.0 eV from a metal with trapped electrons, 0.2 ± 0.1 from a hydride's metal and 0.1 ± 0.2 from an O beside a vacancy. Beside a charged defect that was alone, with no free carriers, the shifts would be roughly 0.2 eV higher for each positive charge and lower for each negative one, which can be 100% of them, and that isn't added. The few drawn atoms leave the zero of the shifts with a hole unsure by about 0.04 eV, or 8% of a shift of 0.5 eV. In five defects' cells, a cutoff of 600 eV or four k-points moved r²SCAN's shifts by at most 0.01 eV, or 2% of their mean size. Between gases, such shifts were within about 5% of those of PySCF with all electrons, though each metal had only two or three gases. No larger cell was tried, and no second code has repeated a film. Against hydroxyls' measured O 1s shifts in eight crystalline hydroxides and oxyhydroxides, r²SCAN's were 14% (0.16 eV) off on average, mostly too small, which passes our bar of 25%. LAK's and HSE06's were 12% off. In amorphous InGaZnO₄, ZnGa₂O₄ and ZnAl₂O₄, seven separations of O 1s from a metal's line, less the same in that metal's own oxide, were 92% (0.23 eV) off in r²SCAN, which misses that bar, though the sources themselves scatter by 0.1 to 0.3 eV. The shifts of metal–metal bonds in GaSe and InSe had the right sign and were 33% too small, but are too few for a test. No shift at a vacancy or a hydride was checked."], "members": [{"member": "cell 1, site 86, Ga 8 (4 O and 1 H)", "note": "Its form lies over another that a wider search found at its site. Its form is of a sort that in HSE06 is almost never as stable as charge +1, except in Ga-rich films with no In.", "r²SCAN": -0.2}, {"member": "cell 1, site 86, from a later search, Ga 8 (3 O and 1 H)", "note": "Its form is shallow in r²SCAN, and may ionise in a larger cell. Its form is of a sort that in HSE06 is almost never as stable as charge +1, except in Ga-rich films with no In.", "r²SCAN": -0.36, "LAK": -0.37, "HSE06": -0.37}, {"member": "cell 3, site 84, Ga 4 (3 O and 1 H)", "note": "Its form is of a sort that in HSE06 is almost never as stable as charge +1, except in Ga-rich films with no In.", "r²SCAN": 0.48, "LAK": 0.47, "HSE06": 0.49}, {"member": "cell 5, site 116, Ga 1 (3 O and 1 H)", "note": "Its form is shallow in r²SCAN, and may ionise in a larger cell. Its form lies over another that a wider search found at its site. Its form is of a sort that in HSE06 is almost never as stable as charge +1, except in Ga-rich films with no In.", "r²SCAN": -0.14, "LAK": -0.14}]}]}